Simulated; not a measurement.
{"title": "Electromigration barriers: the Si adatom on ZrSi2(021)", "crystal": {"formula": "ZrSi2", "structure": "C49", "space group": "Cmcm (63)", "r²SCAN conventional cell's edges in Å, and its angles": [3.688, 14.866, 3.666, 90.0, 90.0, 90.0]}, "face": "An ideal cut, bare and relaxed, with no search for a reconstruction or segregation. It has Si outermost. Of this plane's 6 ideal cuts it's the lowest in r²SCAN, at the exact composition. Of the 5 densest lattice planes that were compared, this has the lowest r²SCAN surface energy, as the mean of a cut's two sides. Those cuts are all between whole layers. A face with only part of its top layer wasn't among them, and can be lower.", "method": "Plane-wave PAW DFT, in a periodic slab of 90 atoms, 8.9 Å thick, with its lowest layers held, about 15 Å of vacuum and a dipole correction, at the perfect crystal's lattice at 0 K, with no spin–orbit coupling or zero-point energy. The learned potential PET-MAD proposed the starting structures, and gives none of the values. Structures and vibrations are r²SCAN's, without spin, with 0.25 eV of Gaussian smearing and k-points about 0.25 Å⁻¹ apart. Energies are single points on an interpolated mesh that is twice as fine, extrapolated from 0.15 eV of smearing to none, each with a search for lower electronic and magnetic states at 0.38 Å⁻¹. PBEsol and RPBE take those structures, scaled to their own volumes of the crystal. The smooth cutoff's middle is 360 eV in r²SCAN and 360 eV in the others. The vibrations of form 2 and form 3 were run separately, in 6 minutes on an H100, and aren't among its listed runs.", "lab_check": "This method missed its lab check. The main method differed from 11 measured barriers of a metal's own adatom, on faces of Al, Cu, Ir, Rh and W, by 22% on average (9 too high), and gave no value for 1 more. Our limit for passing is 20%. Vacancies, formation energies and compounds' faces are unchecked.", "our_tests": "In r²SCAN, on pure metals, larger slabs moved 47 defects' easiest barriers on average by 5% of their mean size (0.29 eV at most, and 8 by over 10%), their formation energies by 10% (0.22 eV, and 22), and 39 activation energies by 4% (0.28 eV, and 7). Denser k-points moved barriers and activation energies by under 1% on average, and δD's prefactor by up to twofold. Compounds' faces weren't tested so. A search can miss a lower form or route. ", "about": "As this defect travels it carries 1 Si atom with it. A migration barrier is the highest saddle of the lowest route found on which the defect advances without end, over the lowest form that has the same atoms, which needn't lie on that route. How much it carries depends on its number too, so the activation energy adds its formation energy, with atoms taken from or given to the bulk. That is an effective energy at 300 °C, with the chemical potentials that the bulk's single defects set at the exact composition. δD is its number per area in equilibrium, with its vibrations' entropy, times its diffusion coefficient and an atom's volume, on a terrace with no steps or thermal expansion. Neither δD nor the activation energy is given where it forms for under 0.15 eV in this slab, since a face with so cheap a defect wouldn't stay as it was cut. Rates are from classical harmonic transition-state theory, with the forms in equilibrium with each other, and are poor for barriers under about 0.15 eV. All methods use r²SCAN's vibrations of all the free atoms, in which any mode under 0.8 THz counts as that, but for a saddle's unstable one. Diffusion is that of a walk on the listed hops. A hop with no prefactor of its own takes that of r²SCAN's limiting one, and a form with no vibrations of its own takes the entropy of r²SCAN's lowest. The walk's count of parallel paths can be threefold off. The temperatures stand for a working chip, an accelerated test and the hottest step in making its wiring, at zero pressure. The current's force isn't calculated here. Lengths are in Å, volumes in Å³, charges in e and moments in μB. Bader charges are rough, and are left out where the program found their basins unstable.", "search": {"about": "The potential tried the extra atom's hops, alone and in exchange with a neighbour. The defect could have at most two further misplaced atoms or empty sites, within about 5 Å, and no deeper than 1.6 Å. It sought no saddle over 7 eV. r²SCAN screened the likely hops by single points, and refined the lowest routes by climbing-image elastic bands.", "on the potential": {"forms": 6, "elastic bands": 70}, "in r²SCAN": {"single points": 13, "relaxations": 5, "elastic bands": 6}}, "supercell": [[9.2195, 8.288, 0.0], [-9.2195, 8.288, 0.0], [0.0, 0.0, 24.0]], "top layers of the clean face, in r²SCAN": {"Si": {"mean Bader charge": -0.67}, "Zr": {"mean Bader charge": 1.52}}, "forms, with energies over each method's lowest": [{"form": 1, "energy, eV": {"r²SCAN": 0.0, "PBEsol": 0.04, "RPBE": 0.0}, "in r²SCAN": {"parts": [{"part": "Si adatom", "height over the top": 1.02, "straight beneath": "Si, 4.3 down", "neighbours": {"Si": "1 at 2.26, 1 at 2.32", "Zr": "2 at 2.98"}, "Bader charge": -0.12}], "structure": {"elements, in order": "Si20Zr10Si41Zr20", "positions": [[-3.6878, 12.0593, 6.5], [-3.6878, 8.6075, 6.8414], [5.5317, 7.7901, 8.4824], [-3.6878, 12.6263, 8.8238], [0.0, 12.0593, 6.5], [0.0, 8.6075, 6.8414], [0.0, 16.0781, 8.4824], [0.0, 12.6263, 8.8238], [1.8439, 3.7713, 6.5], [-7.3756, 8.6075, 6.8414], [1.8439, 7.7901, 8.4824], [1.8439, 4.3383, 8.8238], [3.6878, 12.0593, 6.5], [3.6878, 8.6075, 6.8414], [-5.5317, 7.7901, 8.4824], [3.6878, 12.6263, 8.8238], [-1.8439, 3.7713, 6.5], [7.3756, 8.6075, 6.8414], [-1.8439, 7.7901, 8.4824], [-1.8439, 4.3383, 8.8238], [-1.8439, 14.1603, 7.5363], [-1.8439, 10.5253, 7.7874], [1.8439, 14.1603, 7.5363], [1.8439, 10.5253, 7.7874], [3.6878, 5.8723, 7.5363], [-5.5317, 10.5253, 7.7874], [-3.6878, 5.8723, 7.5363], [5.5317, 10.5253, 7.7874], [0.0, 5.8723, 7.5363], [0.0, 2.2373, 7.7874], [-3.687, 10.4315, 9.8028], [7.3779, 6.9789, 10.1407], [5.5297, 6.1728, 11.7633], [-3.6843, 11.0331, 12.147], [-3.6839, 8.8798, 13.1282], [-1.8387, 13.6133, 13.4963], [-3.6592, 12.9258, 14.9848], [-3.6896, 9.0894, 15.443], [0.002, 10.4389, 9.8103], [-7.3756, 6.9805, 10.1475], [0.0025, 14.4701, 11.7652], [0.0028, 11.0441, 12.1554], [0.0019, 8.891, 13.1267], [1.844, 13.6246, 13.4956], [0.0105, 12.929, 14.982], [0.0006, 9.0925, 15.4366], [1.8439, 2.1471, 9.8071], [3.6881, 6.9709, 10.1492], [1.8439, 6.1661, 11.787], [1.8439, 2.7537, 12.1646], [-7.3756, 8.9059, 13.1662], [3.7245, 5.3304, 13.4797], [1.844, 4.6538, 14.9746], [-7.3754, 9.1048, 15.5288], [3.6858, 10.4389, 9.8103], [-3.6901, 6.979, 10.1406], [-5.5341, 6.1822, 11.7651], [3.6851, 11.0442, 12.1554], [3.6861, 8.8911, 13.1267], [-3.693, 5.3254, 13.496], [3.6774, 12.929, 14.9819], [3.6875, 9.0926, 15.4365], [-1.8447, 2.1434, 9.8027], [-0.0002, 6.9709, 10.1492], [-1.8418, 6.1728, 11.7633], [-1.8473, 2.7451, 12.1469], [7.3717, 8.8798, 13.1281], [-0.0367, 5.3304, 13.4796], [-1.8726, 4.6378, 14.9846], [7.3775, 9.0894, 15.4429], [1.8436, 2.9474, 16.4577], [-1.8425, 12.538, 10.8187], [-1.8426, 8.9009, 11.1296], [-1.8462, 10.8473, 14.1625], [5.5339, 7.2959, 14.3684], [1.8439, 12.5412, 10.8191], [1.8439, 8.8976, 11.1328], [1.844, 10.8544, 14.1721], [-0.0053, 15.5875, 14.3704], [3.6917, 4.2436, 10.819], [-5.5335, 8.9052, 11.1288], [-5.4981, 10.8537, 14.1783], [1.844, 7.3089, 14.3618], [-3.6892, 4.25, 10.8186], [5.5305, 8.9009, 11.1295], [5.5341, 10.8473, 14.1624], [-5.5263, 7.2995, 14.3703], [-0.0038, 4.2436, 10.8189], [0.0019, 0.6172, 11.1288], [-0.0336, 2.5657, 14.1782], [-1.8461, 7.2958, 14.3685]]}}}, {"form": 2, "energy, eV": {"r²SCAN": 0.12, "PBEsol": 0.0, "RPBE": 0.1}, "in r²SCAN": {"parts": [{"part": "Si adatom", "height over the top": 0.27, "straight beneath": "Si, 2.4 down", "neighbours": {"Si": "2 at 2.33, 1 at 2.43", "Zr": "2 at 2.93"}}], "its vibrations' entropy over form 1's, in k": 2.0, "its share of these defects at 300 °C": 0.35}}, {"form": 3, "energy, eV": {"r²SCAN": 0.13, "PBEsol": 0.11, "RPBE": 0.14}, "in r²SCAN": {"parts": [{"part": "Si adatom", "height over the top": 0.13, "straight beneath": "Si, 2.3 down", "neighbours": {"Si": "2 at 2.34", "Zr": "1 at 2.85, 1 at 2.95"}}], "dumbbell": "Si and Si share Si's site, 3.29 Å apart.", "other atoms far off any site, with that distance": [["Si", 1.82]], "its vibrations' entropy over form 1's, in k": 1.3, "its share of these defects at 300 °C": 0.13}}, {"form": 4, "energy, eV": {"r²SCAN": 0.48, "PBEsol": 0.5, "RPBE": 0.4}, "in r²SCAN": {"parts": [{"part": "Si adatom", "height over the top": 1.28, "straight beneath": "Zr, 5.6 down", "neighbours": {"Si": "2 at 2.29", "Zr": "1 at 3.00, 1 at 3.05"}}]}}], "hops, with energies likewise": [{"hop": 1, "from form": 2, "to form": 3, "moves": ["Si goes 1.71 Å, from Si's site to off the sites"], "saddle, eV": {"r²SCAN": 0.24, "PBEsol": 0.14, "RPBE": 0.21}, "r²SCAN Vineyard prefactor from form 1, THz": 12.0}, {"hop": 2, "from form": 2, "to form": 1, "moves": ["Si goes 3.14 Å"], "saddle, eV": {"r²SCAN": 1.05, "PBEsol": 0.97, "RPBE": 0.9}}, {"hop": 3, "from form": 4, "to form": 1, "moves": ["Si goes 2.8 Å"], "saddle, eV": {"r²SCAN": 1.15, "PBEsol": 1.06, "RPBE": 0.98}}, {"hop": 4, "from form": 4, "to form": 2, "moves": ["Si goes 4.32 Å"], "saddle, eV": {"r²SCAN": 1.48, "PBEsol": 1.44, "RPBE": 1.3}, "r²SCAN Vineyard prefactor from form 1, THz": 31.0}], "directions": {"along [100]": {"the hops in one period of r²SCAN's route, each in some orientation and sense": [1, 1], "limiting hop": {"r²SCAN": 1, "PBEsol": 1, "RPBE": 1}, "migration barrier, eV": {"r²SCAN": 0.24, "PBEsol": 0.14, "RPBE": 0.21, "spread": "0.10 eV, or 53% of their mean size"}, "form 1 isn't on this route, whose barrier from its own lowest form is, in eV": {"r²SCAN": 0.12, "PBEsol": 0.14, "RPBE": 0.11}, "rates": {"r²SCAN unstable mode, i THz": 2.3, "r²SCAN Vineyard prefactor from form 1, in the fixed cell, THz": 12.0, "prefactor in a method with another limiting hop or lowest form, from r²SCAN's vibrations of those, as used, THz": {"PBEsol": 1.6}, "log10 of the passages over one such saddle each way, per second, over the number of defects in the lowest form": {"100 °C": {"r²SCAN": 9.9, "PBEsol": 10.4, "RPBE": 10.2, "spread": 0.5}, "300 °C": {"r²SCAN": 11.0, "PBEsol": 11.0, "RPBE": 11.2, "spread": 0.2}, "400 °C": {"r²SCAN": 11.3, "PBEsol": 11.2, "RPBE": 11.5, "spread": 0.3}}}, "log10 of the defect's own diffusion coefficient at 300 °C, in cm²/s": {"r²SCAN": -4.5, "PBEsol": -4.2, "RPBE": -4.3}, "limiting saddle, in r²SCAN": {"moving atoms": [{"element": "Si", "off the straight line": 0.16, "neighbours": {"Si": "1 at 2.38, 1 at 2.59, 1 at 2.70", "Zr": "1 at 2.75, 1 at 2.84"}, "Bader charge": -0.36}], "structure": {"elements, in order": "Si20Zr10Si41Zr20", "positions": [[-3.6878, 12.0593, 6.5], [-3.6878, 8.6075, 6.8414], [5.5317, 7.7901, 8.4824], [-3.6878, 12.6263, 8.8238], [0.0, 12.0593, 6.5], [0.0, 8.6075, 6.8414], [0.0, 16.0781, 8.4824], [0.0, 12.6263, 8.8238], [1.8439, 3.7713, 6.5], [-7.3756, 8.6075, 6.8414], [1.8439, 7.7901, 8.4824], [1.8439, 4.3383, 8.8238], [3.6878, 12.0593, 6.5], [3.6878, 8.6075, 6.8414], [-5.5317, 7.7901, 8.4824], [3.6878, 12.6263, 8.8238], [-1.8439, 3.7713, 6.5], [7.3756, 8.6075, 6.8414], [-1.8439, 7.7901, 8.4824], [-1.8439, 4.3383, 8.8238], [-1.8439, 14.1603, 7.5363], [-1.8439, 10.5253, 7.7874], [1.8439, 14.1603, 7.5363], [1.8439, 10.5253, 7.7874], [3.6878, 5.8723, 7.5363], [-5.5317, 10.5253, 7.7874], [-3.6878, 5.8723, 7.5363], [5.5317, 10.5253, 7.7874], [0.0, 5.8723, 7.5363], [0.0, 2.2373, 7.7874], [-3.6856, 10.4334, 9.8123], [7.3857, 6.9825, 10.1311], [5.5407, 6.1772, 11.7678], [-3.6781, 11.0325, 12.1687], [-3.6888, 8.8837, 13.142], [-1.8127, 13.6541, 13.3227], [-2.7281, 13.0661, 15.4411], [-3.688, 9.1499, 15.4508], [0.0066, 10.4261, 9.7971], [-7.3613, 6.9833, 10.1388], [0.0168, 14.4704, 11.7657], [0.0096, 11.0126, 12.141], [0.0265, 8.8537, 13.1342], [1.8562, 13.6289, 13.5054], [-0.0715, 12.8963, 14.9826], [0.0358, 9.0602, 15.4457], [1.8378, 2.1371, 9.7993], [3.6795, 6.9786, 10.1334], [1.8279, 6.1854, 11.7636], [1.8375, 2.7336, 12.1529], [-7.3812, 8.8805, 13.1418], [3.6435, 5.3749, 13.2394], [1.7319, 4.5241, 14.9554], [-7.3862, 9.1016, 15.449], [3.6878, 10.4439, 9.8133], [-3.6948, 6.9785, 10.1431], [-5.5331, 6.176, 11.7826], [3.6853, 11.0312, 12.1599], [3.7019, 8.8669, 13.1517], [-3.6974, 5.3205, 13.5267], [3.6711, 12.9368, 15.0183], [3.7068, 9.1488, 15.4688], [-1.8458, 2.148, 9.8091], [-0.0237, 6.9871, 10.1285], [-1.8513, 6.181, 11.7699], [-1.852, 2.7286, 12.1525], [7.3428, 8.8498, 13.146], [-0.0588, 5.365, 13.4656], [-1.8326, 4.6406, 15.0159], [7.3418, 9.0905, 15.4611], [3.9323, 5.1623, 15.5618], [-1.8396, 12.5278, 10.8031], [-1.8408, 8.9012, 11.1333], [-1.7902, 10.8128, 14.1666], [5.5089, 7.2274, 14.3831], [1.8426, 12.5428, 10.8259], [1.851, 8.9046, 11.1282], [1.8398, 10.8482, 14.1724], [-0.0313, 15.5784, 14.3838], [3.6857, 4.2255, 10.8037], [-5.5337, 8.9044, 11.1365], [-5.5508, 10.8575, 14.1841], [1.9075, 7.2651, 14.3905], [-3.6889, 4.2517, 10.8257], [5.5279, 8.9057, 11.118], [5.529, 10.8461, 14.16], [-5.5321, 7.3072, 14.3802], [-0.001, 4.255, 10.8265], [-0.005, 0.6175, 11.1414], [-0.0309, 2.5482, 14.1787], [-1.8477, 7.3016, 14.3822]]}}}, "across [100]": {"the hops in one period of r²SCAN's route, each in some orientation and sense": [4, 2, 3], "limiting hop": {"r²SCAN": 4, "PBEsol": 4, "RPBE": 4}, "migration barrier, eV": {"r²SCAN": 1.48, "PBEsol": 1.44, "RPBE": 1.3, "spread": "0.19 eV, or 13% of their mean size"}, "rates": {"r²SCAN unstable mode, i THz": 3.2, "r²SCAN Vineyard prefactor from form 1, in the fixed cell, THz": 31.0, "prefactor in a method with another limiting hop or lowest form, from r²SCAN's vibrations of those, as used, THz": {"PBEsol": 4.2}, "log10 of the passages over one such saddle each way, per second, over the number of defects in the lowest form": {"100 °C": {"r²SCAN": -6.6, "PBEsol": -6.8, "RPBE": -4.0, "spread": 2.8}, "300 °C": {"r²SCAN": 0.4, "PBEsol": 0.0, "RPBE": 2.1, "spread": 2.1}, "400 °C": {"r²SCAN": 2.4, "PBEsol": 1.8, "RPBE": 3.8, "spread": 2.0}}}, "log10 of the defect's own diffusion coefficient at 300 °C, in cm²/s": {"r²SCAN": -13.7, "PBEsol": -13.9, "RPBE": -12.1}, "limiting saddle, in r²SCAN": {"moving atoms": [{"element": "Si", "off the straight line": 0.59, "neighbours": {"Si": "1 at 2.25, 1 at 3.50", "Zr": "1 at 2.73"}, "Bader charge": 0.08}], "structure": {"elements, in order": "Si20Zr10Si41Zr20", "positions": [[-3.6878, 12.0593, 6.5], [-3.6878, 8.6075, 6.8414], [5.5317, 7.7901, 8.4824], [-3.6878, 12.6263, 8.8238], [0.0, 12.0593, 6.5], [0.0, 8.6075, 6.8414], [0.0, 16.0781, 8.4824], [0.0, 12.6263, 8.8238], [1.8439, 3.7713, 6.5], [-7.3756, 8.6075, 6.8414], [1.8439, 7.7901, 8.4824], [1.8439, 4.3383, 8.8238], [3.6878, 12.0593, 6.5], [3.6878, 8.6075, 6.8414], [-5.5317, 7.7901, 8.4824], [3.6878, 12.6263, 8.8238], [-1.8439, 3.7713, 6.5], [7.3756, 8.6075, 6.8414], [-1.8439, 7.7901, 8.4824], [-1.8439, 4.3383, 8.8238], [-1.8439, 14.1603, 7.5363], [-1.8439, 10.5253, 7.7874], [1.8439, 14.1603, 7.5363], [1.8439, 10.5253, 7.7874], [3.6878, 5.8723, 7.5363], [-5.5317, 10.5253, 7.7874], [-3.6878, 5.8723, 7.5363], [5.5317, 10.5253, 7.7874], [0.0, 5.8723, 7.5363], [0.0, 2.2373, 7.7874], [-3.6869, 10.4405, 9.8139], [7.3748, 6.9747, 10.1488], [5.5314, 6.1761, 11.7713], [-3.6863, 11.0435, 12.1671], [-3.6862, 8.8914, 13.1389], [-1.8413, 13.5999, 13.537], [-3.7005, 12.9141, 15.005], [-3.6668, 9.0652, 15.4618], [0.0001, 10.4394, 9.8112], [-7.3796, 6.9803, 10.1464], [-0.0075, 14.4699, 11.7601], [-0.0017, 11.0421, 12.1593], [0.003, 8.8884, 13.1321], [1.8356, 13.621, 13.4606], [0.0464, 12.9309, 15.0062], [0.0041, 9.0943, 15.4439], [1.8437, 2.155, 9.8104], [3.6909, 6.9714, 10.1515], [1.8455, 6.175, 11.7668], [1.8468, 2.7327, 12.1665], [-7.3681, 8.8589, 13.1522], [3.6899, 5.3172, 13.5048], [1.8444, 4.6363, 14.9973], [-7.4958, 9.2239, 15.5221], [3.6881, 10.4393, 9.8095], [-3.6828, 6.9825, 10.1479], [-5.5359, 6.1825, 11.7407], [3.6882, 11.0408, 12.1578], [3.6911, 8.8868, 13.1342], [-3.6587, 5.3156, 13.5048], [3.671, 12.9083, 14.9334], [3.691, 9.088, 15.4465], [-1.8428, 2.1447, 9.8048], [0.0004, 6.9753, 10.1481], [-1.8435, 6.1766, 11.7609], [-1.8523, 2.7446, 12.1446], [7.3762, 8.8807, 13.1311], [0.0031, 5.3285, 13.5], [-1.8342, 4.6358, 14.9968], [7.376, 9.0982, 15.4452], [2.6612, -0.6413, 16.8315], [-1.8432, 12.5379, 10.8258], [-1.8433, 8.9054, 11.1306], [-1.8409, 10.8367, 14.182], [5.5372, 7.2877, 14.3691], [1.8409, 12.5355, 10.8163], [1.8456, 8.9038, 11.1315], [1.8428, 10.8424, 14.1702], [0.0003, 15.573, 14.3547], [3.6856, 4.2446, 10.8266], [-5.5328, 8.9158, 11.1192], [-5.5254, 10.8494, 14.1998], [1.8463, 7.2953, 14.3687], [-3.6872, 4.2495, 10.8158], [5.5306, 8.9027, 11.1299], [5.539, 10.84, 14.1723], [-5.5226, 7.2721, 14.3326], [0.0007, 4.2467, 10.8235], [0.0025, 0.6212, 11.1302], [-0.0305, 2.5844, 14.1495], [-1.8436, 7.294, 14.3658]]}}}}, "for reference, copper's adatom on (111), calculated alike": {"migration barrier, eV": {"r²SCAN": 0.05, "PBEsol": 0.05, "RPBE": 0.05}, "activation energy, with its formation, eV": {"r²SCAN": 0.94, "PBEsol": 0.99, "RPBE": 0.75}}, "doubts": ["Some of these results are doubtful; see the notes after them."], "notes_on_the_results": {"doubts": ["We chose this cut among ideal ones. ", "In r²SCAN the Si adatom on (021) forms for under 0.15 eV, so in equilibrium this face wouldn't stay as it was cut."]}, "run_times": ["r²SCAN relaxation of the crystal, and its stresses in each functional, in the DFT code (6 atoms): 92 s on 16 vCPUs (AMD EPYC).", "r²SCAN relaxation of the clean face in the DFT code (18 atoms): 13 s on 16 vCPUs (AMD EPYC).", "r²SCAN relaxation, 5 runs (90 to 91 atoms): 36 to 57 s each on 16 vCPUs (AMD EPYC).", "r²SCAN single point, with a search for lower electronic states, in the DFT code (90 atoms): 261 s on 16 vCPUs (AMD EPYC).", "PBEsol single point, with a search for lower electronic states, in the DFT code (90 atoms): 71 s on 16 vCPUs (AMD EPYC).", "RPBE single point, with a search for lower electronic states, in the DFT code (90 atoms): 108 s on 16 vCPUs (AMD EPYC).", "r²SCAN vibrations in the DFT code, 4 runs (90 to 91 atoms): 45 to 262 s each on one H200.", "search for forms and paths on a learned potential (91 atoms): 538 s on 16 vCPUs (Intel Xeon).", "r²SCAN single points on proposed structures in the DFT code, 3 runs (91 atoms): 32 to 168 s each on 16 vCPUs (AMD EPYC).", "r²SCAN climbing-image elastic band in the DFT code, 6 runs (91 atoms): 16 to 38 s each on one H200.", "r²SCAN relaxation (91 atoms): 11 s on one H200.", "r²SCAN single point, with a search for lower electronic states, in the DFT code, 8 runs (91 atoms): 16 to 25 s each on one H200.", "PBEsol single point, with a search for lower electronic states, in the DFT code, 8 runs (91 atoms): 11 to 19 s each on one H200.", "RPBE single point, with a search for lower electronic states, in the DFT code, 8 runs (91 atoms): 11 to 17 s each on one H200."]}